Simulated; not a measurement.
{"formula": "Zr2Ir3Al", "space_group": "P6_3/mmc", "property": "electric field gradients and quadrupole couplings", "method": {"name": "r²SCAN", "program": "dft", "known_error": "These runs use's own PAW data, which differ from the ground state's."}, "notes": ["The gradients are for atoms at rest. Vzz is the tensor's principal value of largest size. A coupling is the size of eQVzz/h, for the isotope's tabulated quadrupole moment Q (Stone, IAEA, INDC(NDS)-0833, 2021).", "Spin–orbit coupling is left out, which can move the gradients at and beside Ir. In our tests it moved some heavy elements' by next to nothing, and Bi's in Bi₂Se₃ by over half."], "caution": "Some of these results are doubtful; see the notes after them.", "structure": {"cell": {"a": 5.403, "c": 7.848}, "sites": [["Zr", "4f", "1/3", "2/3", 0.0587], ["Ir", "6h", 0.8304, 0.6608, 0.25], ["Al", "2a", 0, 0, 0]], "relaxed_in": "r²SCAN", "starting_structure": "a calculated one from the Open Quantum Materials Database"}, "values": {"sites": {"Zr": {"Vzz_1e21_V_per_m2": 2.97, "asymmetry": 0.0, "isotope": "91Zr", "quadrupole_coupling_size_MHz": 12.6, "highest_NQR_line_MHz": 3.79}, "Ir": {"Vzz_1e21_V_per_m2": -23.7, "asymmetry": 0.56, "Vzz_axis": "at right angles to c", "isotope": "191Ir", "quadrupole_coupling_size_MHz": 467, "highest_NQR_line_MHz": 245}, "Al": {"Vzz_1e21_V_per_m2": -2.78, "asymmetry": 0.0, "isotope": "27Al", "quadrupole_coupling_size_MHz": 9.86, "highest_NQR_line_MHz": 2.96}}}, "ground_state": {"method": "r²SCAN", "program": "dft", "energy_above_hull_meV_per_atom": 23, "magnetic_order": "none"}, "notes_on_the_results": {"notes": ["By Löwdin's projections in the DFT code, Ir's d orbitals hold 8.02 electrons, and dxy + dx²−y² − (dxz + dyz)/2 − dz² is +0.12, with z along the axis of Vzz. These counts move charge from anions to cations, so they compare only between sites with like neighbours, and to about 0.03 electron. A positive imbalance makes Vzz more positive, but uneven p orbitals, which aren't counted, often outweigh it.", "The gradient at Ir is less sure than the known error says.", "At Zr and Al, a coarser mesh of k-points may change the gradient by up to a quarter, or by 0.04 × 10²¹ V/m² where it is small."]}, "run_times": {"this_property": ["r²SCAN single point with electric field gradients (12 atoms, 1,152 k-points): 72 s on 4 vCPUs (Intel Xeon).", "r²SCAN single point with electric field gradients on a coarser k-mesh as a check (12 atoms, 567 k-points): 19 s on 4 vCPUs (Intel Xeon).", "r²SCAN single point (12 atoms, 567 k-points): 21 s on 4 vCPUs (AMD EPYC).", "Together these used 7.5 vCPU-minutes."]}}